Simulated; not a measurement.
{"formula": "InAl4Sb5", "space_group": "Imm2", "property": "point defect", "of": {"defect": "Pm on In's site"}, "method": {"name": "r²SCAN+rVV10 supercell at one k-point, searched from several starting structures in PBEsol, corrected for its size, and set against HSE06's band edges, with the 4f electrons of Pm held in the core, as many as Pm³⁺ has", "program": "VASP 6.6.1, with our DFT code for the band edges and the permittivity, and pydefect 0.10.1 for the correction", "known_error": "This sort of defect wasn't checked systematically, but donors' levels deeper than 0.1 eV were 0.4 eV from measured ones on average, and anion vacancies' 0.6 eV; any level at which the 4f shell of Pm gains or loses an electron is missing, and so is any charge that needs one; formation energies were 0.5 eV off for Schottky and Frenkel pairs, nearly all in halides, and a like calculation of neutral oxygen vacancies was 0.8 eV off."}, "notes": ["Charges from +2 to −4 were calculated, in a supercell of 50 atoms whose images lie 10.8 Å apart. There, at one mean-value k-point, away from Γ, VASP relaxed 25 defect structures with PBEsol, and then, with r²SCAN+rVV10, the best at each charge that the defect held. A relaxation stops, often at its first step in the second functional, once it is predicted to gain under 4 meV more in the first or 8 meV in the second, and that gain is counted. One that runs out of steps may have up to 50 meV left. The size correction (after Kumagai and Oba) uses a static permittivity of 12.3.", "The 4f electrons of Pm are held in the core, so any band edge, level or trapping that they would bring is left out.", "The remaining notes are on the crystal's structure and ground state.", "The gap in r²SCAN+rVV10 is typically 20 to 30% too narrow, by our tests.", "With spin–orbit coupling a gap in r²SCAN+rVV10 is usually too narrow, so it needn't be nearer the real one than the gap without."], "caution": "Some of these results are doubtful; see the notes after them.", "values": {"host_band_gap_eV": 1.6, "stable_charges": [0, -1], "transition_levels": [{"charges": "0/-1", "above_valence_band_eV": 1.46, "below_conduction_band_eV": 0.14}], "formation_energy_with_fermi_level_at_valence_band_top_eV": {"+1": 2.33, "0": 2.25, "-1": 3.71, "-3": 7.64}, "formation_energy_with_fermi_level_in_mid_gap_eV": 2.25, "growth_for_these_energies": {"favours_the_defect": "most", "chemical_potentials_from_elements_at_0_K_eV": {"Pm": -2.48, "In": 0.0}, "in_equilibrium_with": ["solid AlSb from the Materials Project", "solid PmSb (structure by analogy)"]}, "unpaired_electrons_outside_4f_shells": {"0": 0, "-1": 1}}, "structure": {"cell": {"a": 4.401, "b": 22.021, "c": 6.23}, "sites": [["In", "2a", 0, 0, 0], ["Al", "4d", 0, 0.2021, 0.0005], ["Al", "4d", 0, 0.3975, 0.9989], ["Sb", "2b", 0, 0.5, 0.2244], ["Sb", "4d", 0, 0.1053, 0.2564], ["Sb", "4d", 0, 0.3, 0.2548]], "relaxed_in": "r²SCAN+rVV10", "starting_structure": "a calculated one, made by putting other elements into a structure from the Materials Project or the Crystallography Open Database and relaxing it with the learned potential PET-OMat"}, "ground_state": {"method": "r²SCAN+rVV10", "program": "our DFT code", "energy_above_hull_meV_per_atom": 3, "magnetic_order": "none"}, "notes_on_the_results": {"notes": ["Aligned by the mean electrostatic potential, HSE06's valence-band top lies 0.18 eV below r²SCAN+rVV10's, and its conduction-band bottom 0.15 eV above r²SCAN+rVV10's, whose gap is 1.27 eV with the supercell's settings. These values leave out spin–orbit coupling, which narrows the ground state's gap by 0.18 eV. Unless it is said below, a deep level stays put while those edges move, so its depth changes by that edge's shift.", "No positive state was found to be stable in the gap (though the crossing (+1/0) lies only 0.08 eV inside the valence band).", "At a charge of 0, it has 4 Sb at 2.98 to 3.60 Å, 1 In at 3.33 Å and 2 Al at 3.35 Å, where In had 4 Sb at 2.80 Å (of which 1 Sb is now 3.87 Å away), and lies 1.7 Å off the site. At a charge of −1, with one unpaired electron and 44% of the atoms' spin on one Pm, it has 1 In at 3.03 Å, 6 Sb at 3.05 to 3.42 Å and 2 Al at 3.13 Å, where In had 4 Sb at 2.80 Å (of which 1 Sb is now 4.53 Å away), and lies 2.3 Å off the site.", "These energies put the crystal 3 meV per atom above its competing phases of other formulas, which is within the functional's error, so it is taken as level with them, which narrows the chemical potentials' range or fixes them.", "These numbers aren't settled, and are only for information. With the Fermi level at the valence-band top, the formation energy came out at 5.56 eV at a charge of −2.", "With the Fermi level at the valence-band top, the formation energy is 10.03 eV at a charge of −4. By these runs that charge is never stable, and in a larger cell the defect may not keep it.", "At a charge of −3, where it isn't stable, the last carriers may be the band's own, which only so small a cell holds near the defect. The level (0/−1) lies inside r²SCAN's own conduction band, and would leave the gap if it moved with that edge to HSE06's. At a charge of −1 it has moved so far that it is really an interstitial beside a vacancy. An electron that might trap itself beside it wasn't sought. Only the nearest neighbours are listed, so longer bonds may be left out."]}, "run_times": {"this_property": ["Our DFT code, r²SCAN single point, 2 runs (10 atoms): 10 s (25 k-points) and 25 s (120 k-points) on 4 vCPUs (Intel Xeon).", "Our DFT code, r²SCAN single point with band energies, 5 runs (10 atoms): from 6 s (25 k-points, bands at 7 k-points) to 62 s (25 k-points, bands at 63 k-points) on 4 vCPUs, summing to 1.8 min.", "Our DFT code, HSE06 single point with band energies (10 atoms, 64 k-points, bands at 3 k-points): 3.0 min on 16 vCPUs (AMD EPYC).", "Our DFT code, r²SCAN DFPT Γ-point phonons, permittivity and Born charges with their ground state (10 atoms, 80 k-points, 280-point k-mesh for the density and further k-points of its own for the field's response): 2.2 min on 16 vCPUs (AMD EPYC).", "pydefect, finite-size charge corrections, 28 runs: 2 to 4 s each on 4 vCPUs, summing to 72 s.", "Its runs, timed or not, include those on the perfect crystal, and any on an element, but not those behind its hull of competing phases."]}}